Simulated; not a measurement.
{"formula": "CaMgGe2O6", "space_group": "C2/c", "property": "electronic permittivity and Born charges", "method": {"name": "HSE06 perturbation theory, with the ions held, on the structure from r²SCAN", "program": "dft", "known_error": "In our tests of HSE06 on 19 crystals without moments, the electronic permittivity was typically 2% from the measured one, and at worst 35% too low."}, "notes": ["Those differ slightly, which adds to the error of any difference between the runs, and can by itself fail a check.", "The indices and the reflectance, at normal incidence, hold well below the gap and above the vibrations, and the polarisability is by Clausius and Mossotti's relation. A single permittivity is a mean over directions, and the single index and the reflectance follow from the mean electronic permittivity. The principal indices are listed lowest first, and the birefringence is their spread.", "Tensors have x along a and y in the plane of a and b, and a Born tensor is that of the atom at its site's listed position, with a row for each direction of the field. An element's sites are numbered in the structure's order.", "The structure's stability wasn't tested in HSE06.", "The remaining notes are on the crystal's structure and ground state.", "The gap in r²SCAN is typically 20 to 30% too narrow, by our tests."], "caution": "Some of these results are doubtful; see the notes after them.", "structure": {"cell": {"a": 10.124, "b": 8.95, "c": 5.432, "beta": 105.28}, "sites": [["Ca", "4e", 0, 0.1949, 0.25], ["Mg", "4e", 0, 0.5886, 0.25], ["Ge", "8f", 0.2156, 0.0991, 0.7727], ["O", "8f", 0.1081, 0.4089, 0.1333], ["O", "8f", 0.1355, 0.2633, 0.6591], ["O", "8f", 0.1411, 0.0286, 0.0144]], "relaxed_in": "r²SCAN", "starting_structure": "a calculated one from the Materials Cloud three-dimensional crystals database, as copied in the data set Massive Atomic Diversity"}, "values": {"electronic_permittivity": 3.08, "refractive_index": 1.76, "principal_refractive_indices": [1.742, 1.745, 1.778], "birefringence": 0.036, "reflectance_below_the_gap": 0.075, "electronic_polarisability_Å3_per_formula_unit": 11.6, "electronic_permittivity_tensor": [[3.06, 0, 0.05], [0, 3.05, 0], [0.05, 0, 3.13]], "born_charges_e": [{"site": "Ca", "mean": 2.44, "tensor": [[2.48, 0, 0.13], [0, 2.34, 0], [0.13, 0, 2.51]]}, {"site": "Mg", "mean": 2.24, "tensor": [[2.34, 0, 0.1], [0, 2.28, 0], [0.11, 0, 2.1]]}, {"site": "Ge", "mean": 3.23, "tensor": [[2.96, -0.17, -0.09], [0.27, 3.17, -0.04], [-0.1, 0.06, 3.55]]}, {"site": "O1", "mean": -1.83, "tensor": [[-2.16, 0.03, -0.18], [-0.13, -1.69, -0.04], [-0.2, 0.03, -1.64]]}, {"site": "O2", "mean": -1.79, "tensor": [[-1.63, 0.3, -0.16], [0.3, -1.96, 0.14], [-0.16, -0.01, -1.78]]}, {"site": "O3", "mean": -1.95, "tensor": [[-1.59, -0.16, 0.32], [-0.13, -1.83, 0.56], [0.34, 0.64, -2.43]]}]}, "ground_state": {"method": "r²SCAN", "program": "dft", "energy_above_hull_meV_per_atom": 0, "magnetic_order": "none"}, "notes_on_the_results": {"notes": ["The field's k-mesh was a little too coarse. So HSE06's response is corrected by two thirds of the change that r²SCAN shows from that mesh to a converged one, since HSE06's electronic permittivity changed by about that share in our tests. Uncorrected, the mean electronic permittivity is 3.06."]}, "run_times": {"this_property": ["HSE06 single point (20 atoms, 12 k-points): 10 s on 16 vCPUs (AMD EPYC).", "HSE06 DFPT permittivity and Born charges with their ground state (20 atoms, 12 k-points): 5.7 min on 16 vCPUs (AMD EPYC).", "r²SCAN DFPT permittivity and Born charges with their ground state (20 atoms, 12 k-points): 37 s on 16 vCPUs (AMD EPYC).", "r²SCAN DFPT permittivity and Born charges with their ground state (20 atoms, 48 k-points, further k-points of its own for the field's response): 20 s on 16 vCPUs (AMD EPYC).", "Together these used 1.8 vCPU-hours."]}}